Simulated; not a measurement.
{"formula": "Y2Ni4Ge3P", "space_group": "P4mm", "property": "relaxed structure and formation energy", "method": {"name": "r²SCAN", "program": "dft", "known_error": "On alloys and other crystals with few anions or none in our tests, it missed measured formation enthalpies by 0.05 eV per atom and volumes by 1.5% on average. Its competing phases and elements may have used any of our builds. Put on one zero, their energies agreed within 0.13 meV per atom in nine of ten, but about one magnetic run in fifty ended in another state."}, "notes": ["A learned potential took the relaxation's first steps, and DFT finished it. No distortion of lower symmetry was looked for, except any that an order of spins or orbitals brings, so the crystal may be unstable against one.", "The hull is built from a list of measured and predicted phases of these elements, in the same method. Most of those were relaxed by a learned potential and then loosely by DFT, which in a few left the potential's cell as it was.", "In our tests the cohesive energies of 22 transition metals missed by 0.4 eV per atom on average, and a compound carries its elements' errors in proportion.", "The states at the Fermi level are averaged over about 0.1 eV.", "A label such as Y1 counts that element's sites, in the structure's order.", "Our list of phases has no other structure of this formula, so none was compared."], "structure": {"cell": {"a": 3.989, "c": 9.671}, "sites": [["Y", "1a", 0, 0, 0], ["Y", "1b", 0.5, 0.5, 0.4921], ["Ni", "2c", 0.5, 0, 0.2349], ["Ni", "2c", 0.5, 0, 0.7497], ["Ge", "1a", 0, 0, 0.3653], ["Ge", "1a", 0, 0, 0.624], ["Ge", "1b", 0.5, 0.5, 0.8729], ["P", "1b", 0.5, 0.5, 0.1274]], "relaxed_in": "r²SCAN", "before_relaxation": {"source": "a guess, made by putting other elements into another crystal's structure, and relaxing or resizing it with learned potentials", "space_group": "P4mm", "cell": {"a": 3.977, "c": 9.731}, "sites": [["Y", "1a", 0, 0, 0], ["Y", "1b", 0.5, 0.5, 0.4902], ["Ni", "2c", 0.5, 0, 0.2334], ["Ni", "2c", 0.5, 0, 0.7486], ["Ge", "1a", 0, 0, 0.3645], ["Ge", "1a", 0, 0, 0.6216], ["Ge", "1b", 0.5, 0.5, 0.872], ["P", "1b", 0.5, 0.5, 0.1247]]}}, "values": {"formation_energy_eV_per_atom": -0.816, "energy_above_hull_meV_per_atom": 4, "cohesive_energy_eV_per_atom": 5.0, "band_gap_eV": 0.0, "states_at_fermi_level_per_eV_per_atom": 0.53, "unenhanced_sommerfeld_coefficient_mJ_per_K2_per_mol_of_atoms": 1.25, "density_g_per_cm3": 7.14, "volume_Å3_per_atom": 15.39, "magnetic_order": "none", "dimensions_of_bonding": 3, "is_polar": true, "nearest_neighbours_Å": {"Ni–P": 2.25, "Ni–Ge": 2.32, "Y–Ni": 3.02, "Y–Ge": 3.08}, "neighbours": {"Y1": "8 Ni (4 at 3.02 and 4 at 3.14 Å), 4 Ge at 3.08 Å and 4 P at 3.08 Å [2 more Ge at 3.53 to 3.64 Å]", "Y2": "8 Ge (4 at 3.08 and 4 at 3.10 Å) and 8 Ni at 3.19 Å [1 more Ge at 3.68 Å]", "Ni1": "2 P at 2.25 Å, 2 Ge at 2.36 Å, 4 Ni at 2.82 Å and 4 Y (2 at 3.02 and 2 at 3.19 Å)", "Ni2": "4 Ge (2 at 2.32 and 2 at 2.34 Å), 4 Ni at 2.82 Å and 4 Y (2 at 3.14 and 2 at 3.19 Å)", "Ge1 and Ge2": "4 Ni at 2.34 to 2.36 Å, 1 Ge at 2.50 Å and 4 Y at 3.08 to 3.10 Å [1 more Y at 3.53 to 3.64 Å]", "Ge3": "4 Ni at 2.32 Å, 1 P at 2.46 Å and 4 Y at 3.08 Å [1 more Y at 3.68 Å]", "P": "4 Ni at 2.25 Å, 1 Ge at 2.46 Å and 4 Y at 3.08 Å"}, "shortest_distances_of_other_pairs_Å": {"Y–Y": 3.99}, "lowest_mixture_of_other_formulas": [{"formula": "YNi2Ge2", "space_group": "I4/mmm", "share_of_atoms": 0.675, "formation_energy_eV_per_atom": -0.717, "structure_is_from": "the Materials Project"}, {"formula": "Y6Ni20P13", "space_group": "P-6", "share_of_atoms": 0.195, "formation_energy_eV_per_atom": -0.968, "structure_is_from": "the Materials Project"}, {"formula": "YP", "space_group": "Fm-3m", "share_of_atoms": 0.07, "formation_energy_eV_per_atom": -1.872, "structure_is_from": "the Materials Project"}, {"formula": "NiGe", "space_group": "Pnma", "share_of_atoms": 0.06, "formation_energy_eV_per_atom": -0.263, "structure_is_from": "the Materials Project"}], "energy_above_that_mixture_meV_per_atom": 4}, "notes_on_the_results": {"notes": ["Through its 4 P, Y1 shares edges with 4 Y, and corners with 4 Y (Y–P–Y 133°). That count leaves out Ni and Ge.", "The formation energy is relative to hcp Y (ferromagnetic in r²SCAN, unlike the real metal; the moments lower that metal by about 40 meV per Y atom), ferromagnetic fcc Ni, diamond Ge and black P (measured enthalpies usually start from red P or else from white P, which lies higher).", "The relaxed crystal is itself among the listed phases, one built by analogy with a form of La₂Ni₄Ge₃P.", "No lower state came from starting with parallel or opposed spins. The first, coarse run had moments, which died in the relaxation."]}, "run_times": {"relaxation_and_ground_state": ["The learned potential PET-OMat, first guess at the structure, which DFT may not use (10 atoms): 9 s on 4 vCPUs (AMD EPYC).", "r²SCAN single point, 9 runs: from 11 s (10 atoms, 64 k-points, spin-polarised) to 66 s (20 atoms, 100 k-points, spin-polarised, light settings) on 4 vCPUs (AMD EPYC), summing to 3.6 min.", "r²SCAN single point, 2 runs (20 atoms, spin-polarised, light settings): 23 s (100 k-points) and 34 s (128 k-points) on 16 vCPUs (AMD EPYC).", "r²SCAN relaxation, 3 runs (10 atoms): from 13 s to 19 s (both of those: 256 k-points, spin-polarised, 4 steps) on 16 vCPUs (AMD EPYC), summing to 49 s.", "r²SCAN single point with band energies (10 atoms, 294 k-points, bands at 156 k-points): 15 s on 16 vCPUs (AMD EPYC).", "Together these used 47 vCPU-minutes."]}}